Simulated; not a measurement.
{"formula": "C12H22O4", "space_group": "P-1", "property": "electric field gradients and quadrupole couplings", "method": {"name": "r²SCAN+rVV10", "program": "dft", "known_error": "In our tests on 74 crystals, 83 quadrupole couplings of various elements lay typically 10% from the measured ones, and within 25% four times in five, though small ones can be far off."}, "notes": ["The gradients are for atoms at rest. Vzz is the tensor's principal value of largest size. A coupling is the size of eQVzz/h, for the isotope's tabulated quadrupole moment Q (Stone, IAEA, INDC(NDS)-0833, 2021). A site's number counts its element's sites in the structure's order.", "Our tests had no ²H. Where water or a CH₃, NH₃ or NH₄ group turns, a measured coupling is an average, and can be far smaller.", "The remaining notes are on the crystal's structure and ground state.", "In a crystal of molecules, the gap in r²SCAN+rVV10 was typically 35 to 45% narrower than by G₀W₀ in our tests."], "caution": "Some of these results are doubtful; see the notes after them.", "structure": {"cell": {"a": 7.984, "b": 9.381, "c": 9.328, "alpha": 68.2, "beta": 68.79, "gamma": 67.62}, "sites": [["C", "2i", -0.0047, 0.3184, 0.4674], ["C", "2i", 0.0699, 0.8261, 0.723], ["C", "2i", 0.1422, 0.2619, 0.3273], ["C", "2i", 0.1829, 0.5298, 0.128], ["C", "2i", 0.2085, 0.1052, 0.8569], ["C", "2i", 0.2758, 0.3706, 0.2295], ["C", "2i", 0.3111, 0.933, 0.9315], ["C", "2i", 0.3428, 0.2089, 0.7679], ["C", "2i", 0.3954, 0.0349, 0.2769], ["C", "2i", 0.4468, 0.4948, 0.2883], ["C", "2i", 0.4703, 0.8636, 0.8048], ["C", "2i", 0.4929, 0.865, 0.3556], ["H", "2i", -0.0214, 0.0569, 0.3576], ["H", "2i", 0.0632, 0.3288, 0.5437], ["H", "2i", 0.0837, 0.7688, 0.4631], ["H", "2i", 0.0896, 0.8426, 0.8248], ["H", "2i", 0.1014, 0.5657, 0.573], ["H", "2i", 0.0725, 0.6019, 0.2042], ["H", "2i", 0.0984, 0.1565, 0.9498], ["H", "2i", 0.205, 0.7607, 0.6594], ["H", "2i", 0.1226, 0.5114, 0.051], ["H", "2i", 0.1404, 0.1052, 0.7737], ["H", "2i", 0.2153, 0.8584, 0.992], ["H", "2i", 0.2685, 0.3292, 0.7084], ["H", "2i", 0.2878, 0.5933, 0.0543], ["H", "2i", 0.3698, 0.9301, 0.0223], ["H", "2i", 0.3365, 0.0365, 0.1864], ["H", "2i", 0.3935, 0.2234, 0.855], ["H", "2i", 0.3625, 0.6201, 0.2601], ["H", "2i", 0.3923, 0.7947, 0.4126], ["H", "2i", 0.4158, 0.8597, 0.7141], ["H", "2i", 0.4411, 0.5268, 0.818], ["H", "2i", 0.4556, 0.1351, 0.5504], ["H", "2i", 0.508, 0.4732, 0.3844], ["O", "2i", 0.063, 0.2621, 0.2138], ["O", "2i", 0.2452, 0.1042, 0.3947], ["O", "2i", 0.3351, 0.3882, 0.3463], ["O", "2i", 0.4318, 0.2956, 0.1212]], "relaxed_in": "r²SCAN+rVV10", "starting_structure": "a measured one from the Crystallography Open Database"}, "values": {"sites": {"C1": {"Vzz_1e21_V_per_m2": 0.71, "asymmetry": 0.52}, "C2": {"Vzz_1e21_V_per_m2": 3.97, "asymmetry": 0.08}, "C3": {"Vzz_1e21_V_per_m2": -3.22, "asymmetry": 0.91}, "C4": {"Vzz_1e21_V_per_m2": 0.8, "asymmetry": 0.66}, "C5": {"Vzz_1e21_V_per_m2": -0.52, "asymmetry": 0.91}, "C6": {"Vzz_1e21_V_per_m2": -3.31, "asymmetry": 0.89}, "C7": {"Vzz_1e21_V_per_m2": -0.42, "asymmetry": 0.61}, "C8": {"Vzz_1e21_V_per_m2": -0.5, "asymmetry": 0.75}, "C9": {"Vzz_1e21_V_per_m2": 3.8, "asymmetry": 0.09}, "C10": {"Vzz_1e21_V_per_m2": 3.96, "asymmetry": 0.09}, "C11": {"Vzz_1e21_V_per_m2": 3.78, "asymmetry": 0.03}, "C12": {"Vzz_1e21_V_per_m2": -0.68, "asymmetry": 0.43}, "H1": {"Vzz_1e21_V_per_m2": 2.7, "asymmetry": 0.06, "isotope": "2H", "quadrupole_coupling_size_MHz": 0.187, "highest_NQR_line_MHz": 0.143}, "H2": {"Vzz_1e21_V_per_m2": 2.88, "asymmetry": 0.02, "isotope": "2H", "quadrupole_coupling_size_MHz": 0.199, "highest_NQR_line_MHz": 0.15}, "H3": {"Vzz_1e21_V_per_m2": 2.82, "asymmetry": 0.03, "isotope": "2H", "quadrupole_coupling_size_MHz": 0.195, "highest_NQR_line_MHz": 0.147}, "H4": {"Vzz_1e21_V_per_m2": 2.82, "asymmetry": 0.09, "isotope": "2H", "quadrupole_coupling_size_MHz": 0.195, "highest_NQR_line_MHz": 0.15}, "H5": {"Vzz_1e21_V_per_m2": 2.85, "asymmetry": 0.02, "isotope": "2H", "quadrupole_coupling_size_MHz": 0.197, "highest_NQR_line_MHz": 0.149}, "H6": {"Vzz_1e21_V_per_m2": 2.85, "asymmetry": 0.03, "isotope": "2H", "quadrupole_coupling_size_MHz": 0.197, "highest_NQR_line_MHz": 0.149}, "H7": {"Vzz_1e21_V_per_m2": 2.81, "asymmetry": 0.02, "isotope": "2H", "quadrupole_coupling_size_MHz": 0.194, "highest_NQR_line_MHz": 0.146}, "H8": {"Vzz_1e21_V_per_m2": 2.73, "asymmetry": 0.08, "isotope": "2H", "quadrupole_coupling_size_MHz": 0.188, "highest_NQR_line_MHz": 0.145}, "H9": {"Vzz_1e21_V_per_m2": 2.83, "asymmetry": 0.02, "isotope": "2H", "quadrupole_coupling_size_MHz": 0.195, "highest_NQR_line_MHz": 0.147}, "H10": {"Vzz_1e21_V_per_m2": 2.69, "asymmetry": 0.03, "isotope": "2H", "quadrupole_coupling_size_MHz": 0.186, "highest_NQR_line_MHz": 0.141}, "H11": {"Vzz_1e21_V_per_m2": 2.77, "asymmetry": 0.01, "isotope": "2H", "quadrupole_coupling_size_MHz": 0.192, "highest_NQR_line_MHz": 0.144}, "H12": {"Vzz_1e21_V_per_m2": 2.79, "asymmetry": 0.03, "isotope": "2H", "quadrupole_coupling_size_MHz": 0.193, "highest_NQR_line_MHz": 0.146}, "H13": {"Vzz_1e21_V_per_m2": 2.74, "asymmetry": 0.03, "isotope": "2H", "quadrupole_coupling_size_MHz": 0.189, "highest_NQR_line_MHz": 0.143}, "H14": {"Vzz_1e21_V_per_m2": 2.75, "asymmetry": 0.01, "isotope": "2H", "quadrupole_coupling_size_MHz": 0.19, "highest_NQR_line_MHz": 0.143}, "H15": {"Vzz_1e21_V_per_m2": 2.6, "asymmetry": 0.06, "isotope": "2H", "quadrupole_coupling_size_MHz": 0.18, "highest_NQR_line_MHz": 0.138}, "H16": {"Vzz_1e21_V_per_m2": 2.68, "asymmetry": 0.01, "isotope": "2H", "quadrupole_coupling_size_MHz": 0.185, "highest_NQR_line_MHz": 0.139}, "H17": {"Vzz_1e21_V_per_m2": 2.7, "asymmetry": 0.08, "isotope": "2H", "quadrupole_coupling_size_MHz": 0.187, "highest_NQR_line_MHz": 0.144}, "H18": {"Vzz_1e21_V_per_m2": 2.78, "asymmetry": 0.02, "isotope": "2H", "quadrupole_coupling_size_MHz": 0.192, "highest_NQR_line_MHz": 0.145}, "H19": {"Vzz_1e21_V_per_m2": 2.58, "asymmetry": 0.05, "isotope": "2H", "quadrupole_coupling_size_MHz": 0.178, "highest_NQR_line_MHz": 0.136}, "H20": {"Vzz_1e21_V_per_m2": 2.71, "asymmetry": 0.07, "isotope": "2H", "quadrupole_coupling_size_MHz": 0.187, "highest_NQR_line_MHz": 0.144}, "H21": {"Vzz_1e21_V_per_m2": 2.67, "asymmetry": 0.01, "isotope": "2H", "quadrupole_coupling_size_MHz": 0.184, "highest_NQR_line_MHz": 0.139}, "H22": {"Vzz_1e21_V_per_m2": 2.8, "asymmetry": 0.08, "isotope": "2H", "quadrupole_coupling_size_MHz": 0.193, "highest_NQR_line_MHz": 0.149}, "O1": {"Vzz_1e21_V_per_m2": 18.5, "asymmetry": 0.95, "Vzz_axis": "at 34° to its shortest bond (to C)", "isotope": "17O", "quadrupole_coupling_size_MHz": 11.4, "highest_NQR_line_MHz": 3.05}, "O2": {"Vzz_1e21_V_per_m2": -17.4, "asymmetry": 0.96, "Vzz_axis": "at 89° to its shortest bond (to C)", "isotope": "17O", "quadrupole_coupling_size_MHz": 10.8, "highest_NQR_line_MHz": 2.87}, "O3": {"Vzz_1e21_V_per_m2": 18.6, "asymmetry": 0.93, "Vzz_axis": "at 31° to its shortest bond (to C)", "isotope": "17O", "quadrupole_coupling_size_MHz": 11.5, "highest_NQR_line_MHz": 3.08}, "O4": {"Vzz_1e21_V_per_m2": -17.4, "asymmetry": 0.98, "isotope": "17O", "quadrupole_coupling_size_MHz": 10.8, "highest_NQR_line_MHz": 2.85}}}, "ground_state": {"method": "r²SCAN+rVV10", "program": "dft", "energy_above_hull_meV_per_atom": 148, "magnetic_order": "none"}, "notes_on_the_results": {"notes": ["By Löwdin's projections, O1's p orbital along the axis of Vzz holds 1.24 electrons, and the two across it 1.75 each on average; O2's p orbital along the axis of Vzz holds 1.87 electrons, and the two across it 1.44 each on average; O3's p orbital along the axis of Vzz holds 1.24 electrons, and the two across it 1.75 each on average. These counts move charge from anions to cations, so they compare only between sites with like neighbours, and to about 0.03 electron. In our tests such counts followed large changes of a gradient, but not always those of about 10%.", "Where the asymmetry is near 1, Vzz's sign and axis say little.", "The remaining notes are on the crystal's structure and ground state.", "Its volume ends 7% smaller than in the measured structure from which it began. The calculation leaves out thermal and zero-point expansion."]}, "run_times": {"this_property": ["r²SCAN+rVV10 single point with electric field gradients (76 atoms, 80 k-points): 27 s on 16 vCPUs (AMD EPYC).", "r²SCAN+rVV10 single point (76 atoms, 80 k-points): 51 s on 16 vCPUs (Intel Xeon).", "Together these used 21 vCPU-minutes."]}}